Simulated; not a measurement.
{"formula": "Mg2SiO4", "space_group": "I-42d", "property": "electric field gradients and quadrupole couplings", "method": {"name": "r²SCAN", "program": "dft", "known_error": "In our tests on 74 crystals, 83 quadrupole couplings of various elements lay typically 10% from the measured ones, and within 25% four times in five, though small ones can be far off."}, "notes": ["The gradients are for atoms at rest. Vzz is the tensor's principal value of largest size. A coupling is the size of eQVzz/h, for the isotope's tabulated quadrupole moment Q (Stone, IAEA, INDC(NDS)-0833, 2021).", "The remaining notes are on the crystal's structure and ground state.", "The gap in r²SCAN is typically 20 to 30% too narrow, by our tests."], "values": {"sites": {"Mg": {"Vzz_1e21_V_per_m2": -1.74, "asymmetry": 0.31, "Vzz_axis": "at 59° to its shortest bond (to O)", "isotope": "25Mg", "quadrupole_coupling_size_MHz": 8.36, "highest_NQR_line_MHz": 2.46}, "Si": {"Vzz_1e21_V_per_m2": 1.05, "asymmetry": 0.0}, "O": {"Vzz_1e21_V_per_m2": 4.81, "asymmetry": 0.47, "isotope": "17O", "quadrupole_coupling_size_MHz": 2.98, "highest_NQR_line_MHz": 0.858}}}, "measured": ["Measured on Mg2SiO4 (Pnma): quadrupole coupling 4.996 MHz (for Mg, for ²⁵Mg, the larger of two sites' couplings, by nuclear magnetic resonance, on a single crystal)."], "structure": {"cell": {"a": 6.933, "c": 6.442}, "sites": [["Mg", "8d", 0.3146, 0.25, 0.125], ["Si", "4a", 0, 0, 0], ["O", "16e", 0.016, 0.1992, 0.8652]], "relaxed_in": "r²SCAN", "starting_structure": "a calculated one from the Alexandria database"}, "ground_state": {"method": "r²SCAN", "program": "dft", "energy_above_hull_meV_per_atom": 59, "magnetic_order": "none"}, "notes_on_the_results": {"notes": ["The remaining notes are on the crystal's structure and ground state.", "The crystal lies 59 meV per atom above another structure of this formula, a measured one (COD 9014297) in space group Pnma."]}, "run_times": {"this_property": ["r²SCAN single point with electric field gradients (14 atoms, 256 k-points): 8 s on 4 vCPUs (AMD EPYC)."]}}